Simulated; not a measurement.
{"formula": "FeOCl", "space_group": "Pmmn", "property": "how the gap and the moments change with volume and pressure", "method": {"name": "a calculation under pressure, starting from the crystal as relaxed in vdW-DF-cx", "program": "VASP 6.6.1", "run_in": "vdW-DF-cx", "as_run": ["VASP calculated the response to pressure, in vdW-DF-cx."], "in_general": "The crystal is held at 2% less and more volume, or 1% if its gap is narrow, with its shape and atoms relaxed, in the ground state's own method and magnetic order. The gap is that method's own, and not a hybrid's. No slope counts where the two sides differ widely, as when another band edge or spin state takes over. Our DFT code or VASP gives each cell's forces, stress, moments and levels. Our DFT code relaxes the atoms, and our own scripts do so for VASP, whose stress they correct for its cutoff. They also choose the cells and take differences."}, "structure": {"origin_choice": 2, "cell": {"a": 3.334, "b": 3.659, "c": 7.94}, "sites": [["Fe", "2a", 0.25, 0.25, 0.1183], ["O", "2b", 0.25, 0.75, 0.0511], ["Cl", "2b", 0.25, 0.75, 0.674]], "relaxed_in": "vdW-DF-cx", "starting_structure": "a measured one from the Crystallography Open Database"}, "values": {"gap's_slope_with_the_logarithm_of_the_volume_in_eV": 0.73, "gap's_slope_with_pressure_in_meV_per_GPa": -42.6, "least_direct_gap's_slope_with_the_logarithm_of_the_volume_in_eV": 0.49, "growth_of_the_moments_for_1%_more_volume_in_%": 0.11, "bulk_modulus_under_hydrostatic_pressure_in_GPa": 17}, "notes_on_the_results": {"notes": ["VASP calculated the response to pressure, in vdW-DF-cx.", "Under pressure: with 1% less and more volume (steps of 0.01 in ln V), and the shape and atoms relaxed, in the same magnetic order, the pressure changes by +0.18 and −0.17 GPa, which is a bulk modulus of 17.1 GPa. Each 1% of volume changes a by 0.05%, b by 0.07% and c by 0.88%.", "The vdW-DF-cx gap changes by −8 meV when squeezed and by +7 meV when stretched, so dE/d ln V is 0.73 eV and dE/dP is −42.6 meV per GPa.", "The least direct gap changes by −5 meV when squeezed and by +5 meV when stretched, so its dE/d ln V is 0.49 eV and its dE/dP is −28.6 meV per GPa.", "The integral of the spin density's size, which is 1.30 μB per atom, changes by −0.11% when squeezed and by +0.10% when stretched, so d ln m/d ln V is 0.11."]}, "run_times": {"this_calculation": ["The learned potential PET-OMat, finite-difference Hessian to precondition DFT's relaxation, 7 runs (12 atoms): 7 to 8 s each on 4 vCPUs (AMD EPYC), summing to 53 s.", "VASP, vdW-DF-cx relaxation in a fixed cell, 7 runs (12 atoms, 224 k-points, spin-polarised): from 4.5 min (1 step) to 17 min (3 steps) on 16 vCPUs, summing to 80 min.", "VASP, vdW-DF-cx single point with band energies, 3 runs (12 atoms, 224 k-points, bands at 231 k-points, spin-polarised): 17 to 20 min each on 16 vCPUs, summing to 56 min.", "Together these used 36 vCPU-hours."]}}